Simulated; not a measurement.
{"formula": "Ag2MgSnS4", "space_group": "I-4", "property": "core-level binding energy in X-ray photoemission", "of": {"line": "Ag 3d5/2"}, "method": {"name": "HSE06 without the valence electrons' spin–orbit coupling, with a core electron taken out of one atom in a supercell of 64 atoms, and the valence electrons relaxed (ΔSCF)", "program": "dft", "known_error": "In our tests without moments, this calculation in HSE06 put 15 measured lines of elements past Ti too low by 0.4 to 2.8 eV, so only differences between one element's crystals should be set against measurements."}, "notes": ["The hole leaves the supercell charged. The DFT code adds 0.31 eV for its periodic images, with the electrons' permittivity of 5.8 to 5.9 that it gives in r²SCAN.", "Counted from the valence band's top, an energy tells as much of that top as of the atom's charge, and a spectrum that is counted from the Fermi level would lie higher.", "The sites of Ag are numbered as the structure lists them, and a value without a site is the mean over its atoms.", "The energies are the calculation's own, with no measured line to set their scale. In the supercell, the DFT code's search for a lower state of the electrons was off. Satellites, vibrations and surfaces are left out.", "The remaining notes are on the crystal's structure and ground state.", "r²SCAN puts Cu's and Ag's filled d levels too high, so such a compound's gap is typically 0.6 to 1.1 eV too narrow, and can close."], "structure": {"cell": {"a": 5.84, "c": 11.214}, "sites": [["Ag", "2a", 0, 0, 0], ["Ag", "2c", 0, 0.5, 0.25], ["Mg", "2b", 0, 0, 0.5], ["Sn", "2d", 0, 0.5, 0.75], ["S", "8g", 0.2306, 0.254, 0.6254]], "relaxed_in": "r²SCAN", "starting_structure": "a calculated one from the Alexandria database"}, "values": {"binding_energy_from_the_valence_band_top_eV": 364.69, "binding_energy_from_the_valence_band_top_by_site_eV": {"Ag1": 364.67, "Ag2": 364.7}, "counted_from": "the valence band's top"}, "ground_state": {"method": "r²SCAN", "program": "dft", "energy_above_hull_meV_per_atom": 5, "magnetic_order": "none"}, "notes_on_the_results": {"notes": ["The same calculation in plain r²SCAN gives a mean of 367.39 eV. Part of that difference is the core's own, and alike in all of the element's crystals."]}, "run_times": {"this_property": ["HSE06 single point (8 atoms, 72 k-points): 16 s on 16 vCPUs (AMD EPYC).", "r²SCAN DFPT permittivity and Born charges with their ground state (8 atoms, 5×5×5 k-mesh, 7×7×7 k-mesh for the density and further k-points of its own for the field's response): 25 s on 16 vCPUs (AMD EPYC).", "pydefect, image-charge correction: 2 s on 4 vCPUs (Intel Xeon).", "HSE06 ΔSCF core-level binding energy from a ground state and a spin-polarised core-hole run, 2 runs (64 atoms, 9 k-points): 16 to 39 min each on 32 vCPUs.", "r²SCAN single point (8 atoms, 72 k-points): 5 s on 4 vCPUs (AMD EPYC).", "r²SCAN ΔSCF core-level binding energy from a ground state and a spin-polarised core-hole run, 2 runs (64 atoms, 9 k-points): 63 to 69 s each on 16 vCPUs (AMD EPYC).", "Together these used 30 vCPU-hours."]}}